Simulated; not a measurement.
{"material": "amorphous Ge₁₃Sb₇Se₈₀", "nominal_atomic_percent": {"Ge": 13.0, "Sb": 7.0, "Se": 80.0}, "how_its_cells_were_made": "A learned potential (a NEP) cooled 6 melts of about 100 atoms (starting temperature 1200 K) at 0.7 K/ps, under 0.3 GPa, and another, PET-MAD, annealed them. VASP, in r²SCAN+rVV10 without spin, then relaxed each glass's atoms and volume at 0 K. The melts were cooled under a load, which was chosen to bring six trial glasses near their measured densities. So fast a quench leaves more disorder than a real glass has, and the composition may really crystallise or unmix.", "cell": "Number 4 of 6. One cell's values scatter about the glass's.", "atoms_in_the_cell": {"Ge": 13, "Sb": 8, "Se": 81}, "structure": {"method": "A learned potential's quench, last relaxed in r²SCAN+rVV10 by our DFT code.", "cubic_cell_side_angstrom": 14.667, "positions_angstrom": {"Ge": [[14.57, 12.75, 14.47], [2.66, 4.83, 6.82], [9.27, 5.06, 5.71], [13.97, 1.1, 0.41], [14.31, 13.73, 8.14], [1.03, 2.84, 9.23], [4.11, 10.39, 7.42], [2.48, 12.4, 5.79], [11.97, 14.32, 3.97], [4.27, 4.07, 10.11], [6.77, 0.46, 3.47], [5.46, 12.02, 3.71], [6.75, 3.54, 4.02]], "Sb": [[12.39, 6.19, 7.03], [10.76, 12.39, 11.71], [9.35, 7.94, 3.59], [8.9, 0.83, 12.44], [1.28, 9.75, 13.9], [11.16, 11.99, 1.78], [2.92, 7.36, 9.77], [3.67, 1.86, 0.14]], "Se": [[5.2, 6.2, 10.44], [12.48, 6.02, 14.61], [2.98, 4.48, 4.48], [8.01, 0.74, 7.11], [9.47, 2.37, 8.15], [10.85, 2.23, 13.5], [13.68, 10.67, 0.49], [13.14, 12.35, 3.38], [10.48, 0.06, 10.54], [6.97, 13.76, 10.1], [2.28, 10.03, 5.95], [1.18, 5.64, 3.51], [9.24, 11.09, 10.02], [13.41, 1.59, 4.03], [14.44, 6.32, 13.37], [2.77, 0.48, 12.83], [12.95, 11.92, 8.9], [1.71, 3.59, 0.16], [9.01, 5.45, 13.76], [4.43, 5.15, 1.45], [11.14, 4.48, 9.94], [0.49, 13.68, 5.9], [8.53, 2.02, 3.51], [6.7, 5.2, 2.31], [8.83, 9.97, 0.12], [0.21, 2.51, 13.38], [1.32, 12.02, 12.72], [13.74, 8.38, 6.5], [3.95, 9.76, 9.68], [8.99, 13.1, 13.51], [9.02, 5.6, 9.98], [4.24, 3.34, 7.81], [2.01, 4.29, 10.87], [9.74, 5.31, 3.39], [12.88, 6.54, 2.21], [9.52, 11.08, 3.76], [5.03, 12.8, 10.96], [12.59, 6.31, 9.63], [3.33, 13.13, 3.66], [2.49, 1.0, 8.73], [2.24, 7.48, 2.5], [6.19, 0.76, 8.51], [10.6, 3.14, 6.28], [6.36, 14.35, 1.23], [3.21, 7.06, 7.18], [12.97, 1.05, 8.04], [8.02, 4.55, 11.81], [6.98, 13.32, 4.97], [4.11, 12.77, 7.44], [4.68, 13.7, 13.07], [5.49, 2.31, 11.16], [14.53, 8.51, 8.74], [9.88, 7.0, 6.95], [10.79, 13.84, 6.03], [13.61, 2.07, 10.06], [1.26, 13.97, 9.83], [0.33, 10.72, 9.23], [10.81, 9.35, 13.66], [12.77, 14.14, 13.8], [1.03, 9.52, 2.94], [5.54, 3.08, 13.37], [10.73, 11.49, 5.72], [10.68, 9.25, 9.99], [11.81, 8.54, 2.83], [6.99, 4.64, 6.13], [0.47, 4.08, 7.27], [12.84, 2.52, 1.97], [4.91, 5.99, 13.99], [9.41, 3.43, 0.25], [4.98, 1.96, 4.02], [10.07, 7.97, 11.87], [5.02, 8.37, 14.36], [6.2, 9.67, 6.46], [8.12, 8.04, 1.24], [2.55, 10.56, 1.61], [3.62, 9.14, 12.7], [6.32, 12.01, 1.49], [0.9, 14.3, 1.37], [14.35, 8.37, 12.24], [10.41, 14.47, 2.19], [5.56, 9.7, 4.22]]}}, "density": {"method": "The volume that VASP's r²SCAN+rVV10 gave after the learned potential's quench.", "known_error": "It was about 4% under the measured density in 32 chalcogenide glasses and films.", "g_per_cm3": 4.38}, "thermal_conductivity": {"method": "Calculated by the harmonic theory of Allen and Feldman, in r²SCAN+rVV10 without spin, by our plane-wave PAW DFT code. That relaxed the cell's atoms again at its volume, to 0.003 eV/Å, and found its force constants by perturbation theory, at 300 eV and Γ. They were interpolated to 4×4×4 wavevectors, with the long-ranged forces of the Born charges. A mode's diffusivity sums its couplings to the others by the heat flux, and we gave that sum's delta function a Gaussian's standard deviation of 0.35 meV, which is four spacings of the lower half of the modes. The modes have Bose–Einstein statistics, and the structure is frozen at every temperature. Anharmonicity, the long free paths of sound waves, any electrons' heat and a film's interfaces are left out.", "known_error": "It usually reads low, and it failed its check on changes. For about 35 chalcogenide glasses and films at room temperature, it gave a median of about 0.75 of the measured value, and 0.6 to 1.15 for eight in ten. Most bulk selenides read about 0.7, as did Ge₂Sb₂Te₅, the best-measured film, while one laboratory's films and two Te-rich glasses mostly read high. It followed the changes among bulk Ge–Ga–Se glasses, but among like tellurides it did worse than assuming none. Other temperatures are unchecked, and many such glasses soften or crystallise below 600 K.", "at_300_k_w_per_m_k": 0.128, "along_x_y_and_z_at_300_k_w_per_m_k": [0.108, 0.155, 0.119], "by_temperature_w_per_m_k": {"100 K": 0.118, "150 K": 0.124, "200 K": 0.126, "250 K": 0.127, "300 K": 0.128, "400 K": 0.128, "500 K": 0.129, "600 K": 0.129}}, "dielectric_response": {"method": "Perturbation theory in r²SCAN+rVV10 by our DFT code, on one shifted k-point, with the ions' part from the harmonic modes at Γ. One soft mode can dominate that part in a cell.", "known_error": "These weren't checked against measurements, and defect levels in a quenched cell's gap can inflate them. In 99 chalcogenide cells the electronic constant was a median 6% above that of a method in VASP, and the static one 9%. In this cell, the program warned that the k-points may be too few for this response.", "electronic_dielectric_constant": 8.15, "static_dielectric_constant": 11.0, "mean_born_charges_e": {"Ge": 2.41, "Sb": 2.57, "Se": -0.64}}, "run_times": ["r²SCAN+rVV10 relaxation, perturbation theory with a field and Allen–Feldman sums in our DFT code (102 atoms): 1,509 s on 16 vCPUs (AMD EPYC)."]}